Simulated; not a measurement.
{"formula": "TiW5", "space_group": "Cmmm", "property": "optical response and colour of a metal", "method": {"name": "r²SCAN", "program": "dft", "known_error": "In our tests on 21 metals, its reflectance near 633 nm missed the measured one by 4 percentage points in the median, but by 19 to 28 in copper, TiN and AuAl₂, and in an earlier test by 38 in VN."}, "notes": ["The spectrum is that of independent particles, without local fields or spin–orbit coupling. The free electrons' damping isn't calculated, but taken as 0.1 eV. The transitions between bands are smeared by 0.1 eV, and their lifetimes, which would smooth peaks and dips, are left out.", "A reflectance is a flat surface's at normal incidence, and the colour is that of its mirror reflection in daylight. They and ε are means over polarisations. The film is free-standing and has that mean ε, and the sunlight is AM1.5G. The sphere is far smaller than the wavelength, and a value for a range is a mean over photon energy.", "The lowest plasmon is taken as the first energy at which ε₁ rises through zero with an ε₂ under 2, or under 5 if that zero is sharp. The strongest peak of energy loss can lie far higher. Over 8 eV ε₁ often grazes zero, so the plasmon can be many eV wide, and another zero could have counted. Its energy hasn't been tested against measurement."], "caution": "The crystal's structure or ground state is in some doubt; see the notes after the results.", "values": {"unscreened_plasma_energy_of_free_electrons_eV": 5.91, "least_unscreened_plasma_energy_over_polarisations_eV": 5.43, "polarisation_of_plasmon_and_onset": "along a", "lowest_plasmon_eV": 10.49, "interband_onset_eV": null, "reflectance_percent": {"450 nm": 53, "550 nm": 55, "633 nm": 58, "650 nm": 59}, "permittivity_at_633_nm": {"ε1": -1.5, "ε2": 25}, "interband_ε2": {"0.5 eV": 52, "0.75 eV": 63, "1 eV": 44, "1.25 eV": 39, "1.5 eV": 32, "2 eV": 24, "3 eV": 20, "5 eV": 21}, "plasmonic_quality_−ε1/ε2_at_633_nm": 0.06, "colour_CIELAB": {"L*": 79, "a*": 2, "b*": 3, "C*": 3}, "sunlight_absorbed_by_an_opaque_piece_percent": 37, "daylight_through_a_10_nm_film_percent": 19, "width_of_hyperbolic_range_eV": 0.0, "absorption_of_a_small_sphere_in_water_um2_per_um3": {"400 to 700 nm": 11, "700 to 1350 nm": 4.0}, "mean_interband_ε2_from_800_to_2500_nm": 46}, "structure": {"cell": {"a": 4.466, "b": 9.499, "c": 4.468}, "sites": [["Ti", "2a", 0, 0, 0], ["W", "2c", 0.5, 0, 0.5], ["W", "4i", 0, 0.3303, 0], ["W", "4j", 0, 0.1674, 0.5]], "relaxed_in": "r²SCAN", "starting_structure": "a guess, made by putting other elements into another crystal's structure, and relaxing or resizing it with learned potentials"}, "ground_state": {"method": "r²SCAN", "program": "dft", "energy_above_hull_meV_per_atom": 0, "magnetic_order": "none"}, "notes_on_the_results": {"notes": ["The free electrons' plasma energy is 5.91 eV (6.2 along a, 5.4 along b and 6.1 along c). The plasmon is given for light polarised along a, where the crystal conducts best. That polarisation's ε₁ first rises through zero at 2.05 eV, but with an ε₂ of 25 that is too damped to count as a plasmon. The lowest zero that is sharp, or has little loss, is the plasmon at 10.49 eV.", "Up to 8 eV, the mean ε₂ of the transitions between bands has a local peak of 23 at 5.4 eV. For light polarised along a, the ε₂ of the transitions between bands is already over 1 at 0.3 eV, the lowest energy that is looked at, so no onset is given. A clear window, in which it stays under 1 just above the plasmon, is looked for only where the plasmon lies under 5 eV.", "At 633 nm, depending on the polarisation, it reflects 58% along a, 61% along b and 57% along c, a contrast of 4 points.", "The absorption of a small sphere of it in water has no strong, clear peak between 0.5 and 5 eV, but rises to 24 μm² per μm³ by 5 eV. The sphere's plasmon needs ε₁ near −3.5 and a small ε₂.", "From 1.98 eV to 2.29 eV, ε₁ is negative for one polarisation and positive for another, and that is the widest of several such stretches. But to count as hyperbolic it has to be larger in size than ε₂ in both, and no such range is 0.05 eV wide. Within that stretch it comes nearest at 2.21 eV, where ε is 0.57 + 23i along a, −0.79 + 22i along b and 0.76 + 22i along c.", "The remaining notes are on the crystal's structure and ground state.", "Learned potentials relaxed some other structures of this formula and put them higher, and DFT didn't calculate them, so one may still be lower."]}, "run_times": {"this_property": ["r²SCAN single point with independent-particle optics (6 atoms, 640 k-points, 60 empty bands): 9.8 min on 4 vCPUs (AMD EPYC)."]}}